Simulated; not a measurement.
{"formula": "AgMg2AlS4", "space_group": "I-42m", "property": "refractive index and optical absorption", "method": {"name": "r²SCAN by independent particles, moved to HSE06's gap, without excitons, local fields, phonons or spin–orbit coupling", "program": "dft", "known_error": "In our tests on 54 crystals with direct gaps over 1.2 eV, it missed the refractive index measured below the gap by 3% on average, while Abbe numbers were about a quarter too high, and absorption near the edge was often only half the measured."}, "notes": ["The onsets share the error of HSE06's gap. In our tests on 80 compounds of Cu or Ag, HSE06 missed the measured gap by 0.35 eV on average, and was usually too narrow.", "The remaining notes are on the crystal's structure and ground state.", "r²SCAN puts Cu's and Ag's filled d levels too high, so such a compound's gap is typically 0.6 to 1.1 eV too narrow, and can close."], "structure": {"cell": {"a": 5.718, "c": 10.75}, "sites": [["Ag", "2a", 0, 0, 0], ["Mg", "4d", 0, 0.5, 0.25], ["Al", "2b", 0, 0, 0.5], ["S", "8i", 0.2265, 0.2265, 0.3772]], "relaxed_in": "r²SCAN", "starting_structure": "a calculated one, made by putting other elements into a structure from the Materials Project or the Crystallography Open Database and relaxing it with the learned potential PET-OMat"}, "values": {"refractive_index_at_long_wavelengths": 2.11, "electronic_permittivity": 4.44, "refractive_index_at_589_nm": 2.18, "refractive_index_at_589_nm_by_polarisation": {"across c": 2.19, "along c": 2.15}, "birefringence_at_long_wavelengths": 0.037, "birefringence_at_589_nm": 0.044, "abbe_number": 21, "onset_of_direct_absorption_at_1_per_μm_eV": 3.86, "onset_above_band_gap_eV": 0.32, "onset_of_direct_absorption_at_10_per_μm_eV": 4.64, "direct_absorption_at_589_nm_per_μm": 0, "efficiency_of_an_ideal_solar_cell_0.5_μm_thick_by_direct_absorption_percent": 0.2}, "ground_state": {"method": "r²SCAN", "program": "dft", "energy_above_hull_meV_per_atom": 8, "magnetic_order": "none"}, "notes_on_the_results": {"notes": ["Every transition is moved up by 0.57 eV, which makes the least direct gap 3.74 eV, as in HSE06. The band gap in HSE06 is 3.54 eV, and without phonons nothing is absorbed between the two.", "The transition across r²SCAN's least direct gap, at Γ, is allowed: its Kane energy 2|p|²/m is 2.1 eV, as a mean over polarisations (0.00 across c and 6.4 along c). Another strong transition lies only 0.14 eV higher, and isn't counted.", "Some polarisation reaches 1 per μm at 3.76 eV, and at 3.90 eV all of them do, a spread of 0.14 eV. By axis, it is first reached at 3.90 eV across c and 3.76 eV along c.", "Up to 11 eV, the mean ε₂, smoothed, has peaks of 4.5 at 5.4 eV and 9.4 at 8.1 eV."]}, "run_times": {"this_property": ["HSE06 single point with band energies (8 atoms, 75 k-points, bands at 1 k-point): 36 s on 16 vCPUs (AMD EPYC).", "r²SCAN single point with independent-particle optics, 2 runs (8 atoms, 5×5×5 k-mesh): 5 s (1 k-point for the optics, 16 empty bands) and 1.9 min (34 empty bands) on 4 vCPUs.", "Together these used 18 vCPU-minutes."]}}